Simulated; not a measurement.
{"formula": "BaFeF4", "space_group": "Cmc2_1", "property": "relaxed structure and formation energy", "method": {"name": "r²SCAN+U (U = 2.5 eV on Fe)", "program": "dft", "known_error": "On oxides and halides with a U in our tests, it missed measured formation enthalpies by 0.03 eV per atom and volumes by 1% on average. Its competing phases and elements may have used any of our builds. Put on one zero, their energies agreed within 0.13 meV per atom in nine of ten, but about one magnetic run in fifty ended in another state."}, "notes": ["A learned potential took the relaxation's first steps, and DFT finished it. No distortion of lower symmetry was looked for, except any that an order of spins or orbitals brings, so the crystal may be unstable against one.", "The hull is built from a list of measured and predicted phases of these elements, in the same method. Most of those were relaxed by a learned potential and then loosely by DFT, which in a few left the potential's cell as it was.", "The energies of the metals with a U, and of O₂, F₂ and Cl₂, each have a shift that is fitted to measured formation enthalpies.", "In our tests on fluorides of Cr and Co, the method favoured the metal's higher valence by about 0.2 eV per metal atom, which bears on the energy above the hull.", "A label such as F1 counts that element's sites, in the structure's order.", "The formation energy is relative to bcc Ba, Fe's fitted energy and F₂'s fitted energy.", "Our list of phases has no other structure of this formula, so none was compared.", "Its gap is called direct or indirect in the zone of the magnetic cell, which is twice as large as the crystal's primitive cell and folds its bands.", "In our tests on five chlorides and bromides, the gap in r²SCAN with a U was up to 1.5 eV too narrow. We have tested no fluoride, whose gap may be several eV too narrow.", "r²SCAN+U can choose the wrong magnetic order, or give one to a crystal that really has none."], "caution": "Some of these results are doubtful; see the notes after them.", "values": {"formation_energy_eV_per_atom": -3.376, "energy_above_hull_meV_per_atom": 0, "band_gap_eV": 3.35, "gap_is_direct": true, "least_direct_gap_eV": 3.35, "density_g_per_cm3": 4.88, "volume_Å3_per_atom": 15.25, "magnetic_order": "antiferromagnetic", "kind_of_order_is_decided_in_this_method": true, "net_moment_μB_per_formula_unit": 0.0, "dimensions_of_bonding": 3, "is_polar": true, "nearest_neighbours_Å": {"Fe–F": 1.98, "Ba–F": 2.63}, "neighbours": {"Ba": "11 F at 2.63 to 3.50 Å [2 more F at 4.12 Å]", "Fe": "6 F at 1.98 to 2.17 Å [FeF₆ octahedron, angles 77 to 105°]", "F1": "2 Fe at 2.15 Å (176° apart) and 3 Ba (1 at 2.83, 1 at 3.24 and 1 at 3.50 Å)", "F2": "1 Fe at 2.02 Å and 3 Ba (1 at 2.63 and 2 at 2.71 Å)", "F3": "1 Fe at 2.03 Å and 3 Ba (2 at 2.64 and 1 at 2.93 Å)", "F4": "2 Fe at 1.98 and 2.17 Å (138° apart) and 2 Ba at 2.86 Å"}, "shortest_distances_of_other_pairs_Å": {"Ba–Fe": 3.55, "Fe–Fe": 3.87}, "lowest_mixture_of_other_formulas": [{"formula": "Ba2Fe3F10", "space_group": "P2_1/c", "share_of_atoms": 0.833, "formation_energy_eV_per_atom": -3.208, "structure_is_from": "the Materials Project"}, {"formula": "BaF2", "space_group": "Fm-3m", "share_of_atoms": 0.167, "formation_energy_eV_per_atom": -4.197, "structure_is_from": "the Materials Project"}], "energy_above_that_mixture_meV_per_atom": -4}, "measured": ["Measured at an unlisted temperature: a = 4.240 Å, b = 14.873 Å and c = 5.834 Å (Averdunk and Hoppe, Zeitschrift für anorganische und allgemeine Chemie 559, 111, 1988; COD 1539611). The relaxed volume is 0.5% smaller. In the measured cell, the relaxed fractional coordinates put every atom within 0.10 Å of its measured place.", "The measured magnetic order is antiferromagnetic, at low temperature (quoted by Cox et al., Journal of Applied Physics, 1970).", "The measured Néel temperature is about 60 K (quoted by Zhang et al., Physical Review Materials, 2022).", "The measured direction of the moments is along the 14.9 Å axis (quoted by Ederer and Spaldin, arXiv:cond-mat/0605042, 2006).", "A real order can be non-collinear, or repeat over a longer distance than any of the few arrangements that are calculated.", "Measured: density 4.74 g/cm³.", "Measured: volume 15.33 Å³/atom (diffraction)."], "structure": {"cell": {"a": 4.292, "b": 14.912, "c": 5.719}, "sites": [["Ba", "4a", 0, 0.151, 0], ["Fe", "4a", 0, 0.4124, 0.0349], ["F", "4a", 0, 0.0829, 0.5388], ["F", "4a", 0, 0.3021, 0.2385], ["F", "4a", 0, 0.3248, 0.7626], ["F", "4a", 0, 0.4677, 0.3866]], "relaxed_in": "r²SCAN+U (U = 2.5 eV on Fe)", "before_relaxation": {"source": "a measured one from the Crystallography Open Database", "space_group": "Cmc2_1", "cell": {"a": 4.24, "b": 14.873, "c": 5.834}, "sites": [["Ba", "4a", 0, 0.1508, 0], ["Fe", "4a", 0, 0.4135, 0.0412], ["F", "4a", 0, 0.0799, 0.5474], ["F", "4a", 0, 0.3011, 0.239], ["F", "4a", 0, 0.331, 0.7636], ["F", "4a", 0, 0.4689, 0.3755]]}}, "notes_on_the_results": {"notes": ["Through its 11 F, Ba shares faces with 2 Ba and 2 Fe, edges with 6 Ba and 5 Fe, and corners with 2 Ba. Through its 6 F, Fe shares faces with 2 Ba, edges with 5 Ba, and corners with 4 Fe (Fe–F–Fe 138 to 176°).", "The relaxed crystal is itself among the listed phases, one from the Materials Project, and the Materials Project or the COD lists a sample in its space group.", "Occupations of the d shells' natural orbitals, out of 1 for each spin, with U = 2.5 eV on Fe: Fe, majority 1.00 × 4, 0.99 and minority 0.99, 0.10, 0.07, 0.03 × 2.", "The electrons with a U may settle in several states, and this is the lowest that a search found in this cell."]}, "run_times": {"relaxation_and_ground_state": ["r²SCAN+U single point, 14 runs: from 8 s (12 atoms, 48 k-points, light settings) to 39 s (12 atoms, 216 k-points, spin-polarised) on 4 vCPUs, summing to 5.0 min.", "r²SCAN+U single point, 3 runs (spin-polarised): from 14 s (24 atoms, 24 k-points, light settings) to 51 s (24 atoms, 120 k-points) on 16 vCPUs (AMD EPYC), summing to 89 s.", "r²SCAN+U search for the lowest filling of the orbitals, 2 runs (spin-polarised, light settings): 17 s (24 atoms, 8 k-points) and 78 s (12 atoms, 36 k-points) on 4 vCPUs (AMD EPYC).", "r²SCAN+U relaxation (12 atoms, 48 k-points, spin-polarised, 7 steps): 16 s on 16 vCPUs (Intel Xeon).", "r²SCAN+U single point with band energies, 2 runs (24 atoms, 120 k-points, spin-polarised): 39 s (bands at 19 k-points) and 2.0 min (bands at 84 k-points) on 16 vCPUs (AMD EPYC).", "Together these used 97 vCPU-minutes."]}}